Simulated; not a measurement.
{"formula": "Ba6Sb2NSe", "space_group": "P2_1/c", "property": "Mössbauer parameters", "of": {"nucleus": "121Sb"}, "method": {"name": "r²SCAN+rVV10", "program": "dft", "known_error": "In our tests its isomer shifts missed 16 measured ones by 0.5 mm/s on average, and its quadrupole couplings missed 83 measured ones of various elements, three of them Sb's, by 10% in the median."}, "notes": ["The parameters are for atoms at rest. Velocities are for the γ ray of 37.13 keV. The coupling is eQVzz, for the ground level's tabulated quadrupole moment Q of −543 mb (Stone, IAEA, INDC(NDS)-0833, 2021).", "The hyperfine field rests on the calculated magnetic order, leaves out its orbital and dipolar parts, and isn't given as a value. At Sb in Pd₂MnSb it was 15% too large (Phys. Rev. C 13, OSTI 7362589).", "The isomer shift is against InSb, from the density at the nucleus by a straight line that is fitted to the measured shifts of 16 sites. In our tests that line put InSb itself at +0.47 mm/s, and not at zero. How well it ranks similar crystals hasn't been tested.", "Spin–orbit coupling is left out, which can move the gradients at and beside Sb. In our tests it moved some heavy elements' by next to nothing, and Bi's in Bi₂Se₃ by over half.", "The gradients are those of the magnetic state, whose order, uneven filling of the orbitals or slight distortion can give a site a gradient or an asymmetry that the structure's symmetry forbids."], "caution": "The crystal's structure or ground state is in some doubt; see the notes after the results.", "values": {"sites": {"Sb": {"isomer_shift_mm_per_s": 1.0, "quadrupole_coupling_mm_per_s": 1.56, "Vzz_1e21_V_per_m2": -3.55, "asymmetry": 0.51, "Vzz_axis": "towards a neighbouring Ba", "contact_hyperfine_field_T": null}}}, "structure": {"cell": {"a": 7.645, "b": 8.736, "c": 13.674, "beta": 124.06}, "sites": [["Ba", "4e", 0.1124, 0.2132, 0.4481], ["Ba", "4e", 0.2479, 0.6739, 0.45], ["Ba", "4e", 0.3292, 0.0328, 0.2292], ["Sb", "4e", 0.2061, 0.0892, 0.7482], ["N", "2a", 0, 0, 0], ["Se", "2d", 0.5, 0, 0.5]], "relaxed_in": "r²SCAN+rVV10", "starting_structure": "a calculated one from the Alexandria database"}, "ground_state": {"method": "r²SCAN+rVV10", "program": "dft", "energy_above_hull_meV_per_atom": 100, "magnetic_order": "ferromagnetic", "kind_of_order_is_decided_in_this_method": false}, "notes_on_the_results": {"notes": ["At Sb the calculation gives a contact hyperfine field of +5.8 T, counted as positive along the crystal's net spin moment.", "By Löwdin's projections, Sb's valence shell holds 1.54 s and 3.95 p electrons, of which the p orbital along the axis of Vzz holds 1.31 electrons, and the two across it 1.32 each on average. These counts move charge from anions to cations, so they compare only between sites with like neighbours, and to about 0.03 electron. In our tests an imbalance of under 0.2 electron followed the gradient poorly. In a few test crystals an s electron was worth about −19 mm/s of shift, and a p electron +1.", "The remaining notes are on the crystal's structure and ground state.", "The magnetic order is undecided, since a rougher run with opposed spins, which are slight within the atomic spheres, ended near or below parallel spins and wasn't followed up. DFT often gives a metal weak moments that the real one lacks, so this one's may not be real."]}, "run_times": {"this_property": ["r²SCAN+rVV10 single point with electric field gradients, 2 runs (20 atoms, spin-polarised): 1.8 min (120 k-points) and 2.9 min (252 k-points) on 16 vCPUs (Intel Xeon).", "r²SCAN+rVV10 single point (20 atoms, 120 k-points, spin-polarised): 2.1 min on 16 vCPUs (Intel Xeon).", "Together these used 1.8 vCPU-hours."]}}